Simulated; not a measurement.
{"formula": "La3Rh8Bi", "space_group": "R3m", "property": "Bader charges", "method": {"name": "r²SCAN, with Bader's analysis of the density", "program": "our DFT code", "known_error": "In our tests on over 100 crystals, our DFT code's and VASP's mean charges of an element differed by 0.01 e in the median, and by about 0.3 e at most, in perchlorates, where our DFT code's match a calculation with all the electrons."}, "notes": ["Sites are numbered by element in the order of the structure's list, and are given only where an element's atoms differ by 0.05 e or more.", "A Bader charge is not an oxidation state: in a salt it's usually smaller, and in an alloy it also counts how the atoms share the space.", "Our own script averages the atoms' charges, and gives any maximum of the density on a bond between two like atoms of a non-metal or metalloid to those atoms.", "Electrons between the atoms, as in an electride, count as an atom's unless the density has a maximum there.", "The values leave out spin–orbit coupling."], "values": {"mean_charges_e": {"La": 1.4, "Rh": -0.57, "Bi": 0.35}, "charges_of_unlike_sites_e": {"Rh1": -0.46, "Rh2": -0.66, "Rh3": -0.6, "Rh4": -0.54}, "mean_basin_volumes_Å3": {"La": 19.3, "Rh": 17.9, "Bi": 21.8}}, "structure": {"cell": {"a": 5.405, "c": 26.404}, "sites": [["La", "3a", 0, 0, 0], ["La", "3a", 0, 0, 0.1262], ["La", "3a", 0, 0, 0.5058], ["Rh", "3a", 0, 0, 0.3133], ["Rh", "3a", 0, 0, 0.8139], ["Rh", "9b", 0.1671, 0.8329, 0.3965], ["Rh", "9b", 0.167, 0.833, 0.8982], ["Bi", "3a", 0, 0, 0.6305]], "relaxed_in": "r²SCAN", "starting_structure": "a calculated one from the Alexandria database"}, "ground_state": {"method": "r²SCAN", "program": "our DFT code", "energy_above_hull_meV_per_atom": 51, "magnetic_order": "none"}, "run_times": {"this_property": ["Our DFT code, r²SCAN single point with Bader charges (12 atoms, 500 k-points): 74 s on 4 vCPUs (AMD EPYC)."]}}